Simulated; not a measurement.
{"formula": "Mg2Rh2Ge", "space_group": "Immm", "property": "orbital make-up of the electronic states", "method": {"name": "r²SCAN, with Löwdin's projections of the states", "program": "our DFT code", "known_error": "In our tests on 61 crystals, our DFT code and VASP agreed within 0.05 eV on a centre and 1 point on a share nine times in ten, but another choice of orbitals often changes a share by 10 to 60% of itself, and typically moves a centre by 0.1 eV, or by 0.3 for an early metal's d and 0.7 for a metal's p."}, "notes": ["Our DFT code projects the states on free atoms' orbitals, made orthogonal by Löwdin's method, and our own script averages over energy, so counts and shares are approximate.", "A shell's centre is the mean energy of the middle 80% of its filled states, over all its element's atoms, and its marks are the means around their 10% and 90% points. Its count includes its share of the bonds, so a formally empty shell has one too.", "Energies are from the Fermi level, and states are counted down to −12 eV, or −17 for Ge 4s and Ge 4p. A shell may have gaps between its marks, so its centre is a mean and needn't be a level. Weight in a distant band can pull a mark far out, and the centre too.", "Densities of states are of both spins, and are converged to about 5%, except beside narrow peaks and in dips. Those at the Fermi level are averaged over about 0.1 eV, so beside a steep edge they take in its tail.", "The rest of the states lies in shells that aren't named, such as most elements' outer s, or in no orbital, as between the atoms. Most metals' empty p shells aren't projected on, so their neighbours' counts and shares take in part of that weight."], "caution": "The crystal's structure or ground state is in some doubt; see the notes after the results.", "values": {"filled_shells": {"Rh 4d": {"electrons_per_atom": 8.7, "centre_eV": -2.56, "lower_mark_eV": -4.5, "upper_mark_eV": -1.1}, "Ge 4s": {"electrons_per_atom": 1.5, "centre_eV": -9.36, "lower_mark_eV": -10.4, "upper_mark_eV": -3.1}, "Ge 4p": {"electrons_per_atom": 3.0, "centre_eV": -4.21, "lower_mark_eV": -5.7, "upper_mark_eV": -1.3}}, "states_at_the_fermi_level_per_eV_per_atom": 0.41, "mean_states_per_eV_per_atom_in_ranges_from_the_fermi_level": {"−1.5 to 0 eV": 0.54, "−0.3 to 0 eV": 0.43, "0 to 0.3 eV": 0.39, "0 to 1.5 eV": 0.36}, "shares_at_the_fermi_level_percent": {"Rh 4d": 43, "Ge 4p": 22, "Ge 4s": 4, "the rest": 31}, "states_at_the_fermi_level_per_eV_per_atom_of_its_element": {"Rh 4d": 0.44, "Ge 4s": 0.083, "Ge 4p": 0.44}}, "structure": {"cell": {"a": 3.777, "b": 5.615, "c": 7.933}, "sites": [["Mg", "4i", 0, 0, 0.3027], ["Rh", "4g", 0, 0.2584, 0], ["Ge", "2b", 0, 0.5, 0.5]], "relaxed_in": "r²SCAN", "starting_structure": "a calculated one from the Alexandria database"}, "ground_state": {"method": "r²SCAN", "program": "our DFT code", "energy_above_hull_meV_per_atom": 68, "magnetic_order": "none"}, "notes_on_the_results": {"notes": ["Within 1.5 eV of the Fermi level the density of states, per eV and atom and averaged over about 0.1 eV, is highest (0.97) at the lower end of that range. Within 1.5 eV of the Fermi level it is lowest (0.32) at the upper end of that range.", "The remaining notes are on the crystal's structure and ground state.", "Another structure of this formula, one from OQMD in space group P4/mbm, lies 44 meV per atom below the crystal."]}, "run_times": {"this_property": ["Our DFT code, r²SCAN single point with density of states (5 atoms, 11×11×11 k-mesh, 21×21×21 k-mesh for the density of states): 28 s on 16 vCPUs (Intel Xeon)."]}}